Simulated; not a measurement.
{"formula": "Y2O2(CN2)", "space_group": "P6_3/mmc", "property": "large polarons", "method": {"name": "r²SCAN, by Fröhlich's model and Feynman's solution of it, from the band masses, the Born charges and the vibrations at Γ", "program": "dft", "known_error": "In our tests on six simple semiconductors and halides, the electrons' coupling lay within 20% of the value that follows from measurements in five (listed by Devreese, arXiv:cond-mat/0004497) and was half of it in CuCl (whose measured phonon we took from memory), and holes, edges of d or f bands and compounds of Pb, Bi or Po weren't tested."}, "notes": ["Masses are in electron masses, at the polar phonons' energy from each band edge, and α is the Fröhlich coupling. The model leaves out short-range forces, which can trap a carrier whatever its α.", "Here k is in the reciprocal vectors of the cell that is given.", "The remaining notes are on the crystal's structure and ground state.", "The gap in r²SCAN is typically 20 to 30% too narrow, by our tests."], "caution": "Some of these results are doubtful; see the notes after them.", "values": {"electron_frohlich_coupling": 2.27, "electron_polaron_binding_meV": 156, "electron_polaron_mass_m_e": 1.3, "hole_frohlich_coupling": 4.84, "hole_polaron_binding_meV": 342, "hole_polaron_mass_m_e": null, "mean_longitudinal_polar_phonon_meV": 66}, "structure": {"cell": {"a": 3.707, "c": 16.368}, "sites": [["Y", "4f", "1/3", "2/3", 0.0887], ["C", "2b", 0, 0, 0.25], ["O", "4f", "1/3", "2/3", 0.5516], ["N", "4e", 0, 0, 0.175]], "relaxed_in": "r²SCAN", "starting_structure": "a calculated one from the Materials Project"}, "ground_state": {"method": "r²SCAN", "program": "dft", "energy_above_hull_meV_per_atom": 0, "magnetic_order": "none"}, "notes_on_the_results": {"notes": ["ε∞ is 3.80 and ε₀ is 10.9, and 1/ε∞ − 1/ε₀, as a mean over directions, is 0.174. The longitudinal polar modes that screen most lie between 35 and 83 meV.", "Electrons, at Γ: the conductivity mass is 0.83, and α uses ⟨√m⟩² = 0.81. Summed over the polar modes, α is 2.27, and with a mean phonon of 67 meV the length √(ħ/2mω) is 8.4 Å. The polaron is bound by 156 meV, and its mass is 1.3.", "Holes, at a point near k = (0.05, 0.03, 0): the conductivity mass is 3.1, and α uses ⟨√m⟩² = 3.5, over 2 bands. Summed over the polar modes, α is 4.84, and with a mean phonon of 66 meV the length √(ħ/2mω) is 4.0 Å. The polaron is bound by 342 meV, and its mass is 12. The bands' mixing, which is left out, would make the polaron heavier. So heavy a carrier, with so short a length, may really be a small polaron, which this model doesn't describe. The band is no ellipsoid, and by a rough estimate its warping could change the polaron's mass by over a fifth. So the polaron's mass counts as no value.", "Each band within 0.12 eV of an edge is calculated out to 0.4 Å⁻¹ from it, and interpolated smoothly between the calculated directions. The conductivity mass is from the carriers' mean squared speed in those bands, by Boltzmann's weights. Their kT is set to two fifths of the phonons' energy, so that a parabolic band's current would be carried at that energy.", "For the coupling and the range of masses, a band is taken as a parabola in each direction, which understates α and the polaron's mass where it flattens further out. Where it doesn't reach the phonons' energy, the parabola is fitted where it comes nearest to that, and is rough. In the coupling, a split-off band counts by its Boltzmann factor at 300 K, or is left out if it's over 0.04 eV away and flat in some direction. A polaron's mass is the conductivity mass times the factor that Feynman's whole solution gives for the ellipsoid that best fits its band.", "The lowest vibration at Γ, at 19 cm⁻¹, is too near zero to tell whether the crystal would distort."]}, "run_times": {"this_property": ["r²SCAN DFPT Γ-point phonons, permittivity and Born charges with their ground state (14 atoms, 72 k-points, further k-points of its own for the field's response): 19 s on 16 vCPUs (AMD EPYC).", "r²SCAN single point with band energies, 2 runs (14 atoms, 72 k-points): 8 s (bands at 1 k-point) and 12 s (bands at 42 k-points) on 4 vCPUs (AMD EPYC).", "r²SCAN single point with band energies (14 atoms, 72 k-points, bands at 197 k-points): 7 s on 16 vCPUs (AMD EPYC).", "Together these used 8.3 vCPU-minutes."]}}